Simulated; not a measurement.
{"formula": "MnPdTiSe4", "space_group": "Cm", "property": "magnetic ground state among collinear orders", "method": {"name": "r²SCAN", "program": "dft", "known_error": "On metals of V to Ni other than oxides and halides in our tests, it told rightly whether a magnet has a net moment or is an antiferromagnet in 82 of 96, made strong magnets' net moments 14% too large on average, and gave moments to 13 of 22 that have no magnetic order. Its competing phases and elements may have used one too. Put on one zero, their energies agreed within 0.13 meV per atom in nine of ten, but about one magnetic run in fifty ended in another state."}, "notes": ["The moments are spins alone, and a site's is that within a sphere whose radius is about 0.4 of its atom's shortest bond.", "A label such as Se1 counts that element's sites, in the structure's order.", "Moments that are too large can reverse the polarisation's sign, as they do in iron.", "In our tests r²SCAN made most magnetic metals' net moments too large, a few by over half. A weak moment can be several times too large, and even a large one may not be real.", "Without a U, r²SCAN can turn an insulating sulfide or selenide with moments into a metal, as r²SCAN did GaV₄S₈ in our tests, though most such metals had no gap in HSE06 either."], "caution": "Some of these results are doubtful; see the notes after them.", "values": {"magnetic_order": "ferrimagnetic", "kind_of_order_is_decided_in_this_method": true, "net_moment_μB_per_formula_unit": 3.69, "magnetisation_T": 0.3, "site_moments_μB": {"Mn": 4.04, "Pd": -0.37, "Ti": 0.17, "Se1": -0.05, "Se2": -0.06, "Se3": -0.12, "Se4": -0.09}, "spin_polarisation_at_fermi_level_percent": -17, "list_of_orders": [{"order": "parallel spins on Mn with Pd opposed", "energy_meV_per_magnetic_atom": 0}, {"order": "spins opposed in none of the Mn–Mn pairs at 3.65 Å, half at 6.37 Å and none at 7.03 Å", "energy_meV_per_magnetic_atom": 18.3}, {"order": "spins opposed in none of the Mn–Mn pairs at 3.65 Å, all at 6.37 Å and none at 7.03 Å", "energy_meV_per_magnetic_atom": 27}, {"order": "spins opposed in none of the Mn–Mn pairs at 3.65 Å, all at 6.37 Å and all at 7.03 Å", "energy_meV_per_magnetic_atom": 45}, {"order": "spins opposed in all of the Mn–Mn pairs at 3.65 Å, none at 6.37 Å and half at 7.03 Å (0.2 μB on Pd)", "energy_meV_per_magnetic_atom": 65}]}, "structure": {"cell": {"a": 13.586, "b": 3.652, "c": 6.368, "beta": 116.58}, "sites": [["Mn", "2a", 0, 0, 0], ["Pd", "2a", 0.249, 0, 0.2982], ["Ti", "2a", 0.7408, 0, 0.6876], ["Se", "2a", 0.1069, 0, 0.4636], ["Se", "2a", 0.3529, 0, 0.0149], ["Se", "2a", 0.628, 0, 0.9711], ["Se", "2a", 0.882, 0, 0.5544]], "relaxed_in": "r²SCAN", "starting_structure": "a calculated one from the Open Quantum Materials Database"}, "ground_state": {"method": "r²SCAN", "program": "dft", "energy_above_hull_meV_per_atom": 88}, "notes_on_the_results": {"notes": ["By their coarse meshes of k-points, the list's energies can be several meV off.", "The polarisation is averaged over about 0.1 eV, and is negative since it favours the minority spin.", "This is the lowest state found from nine collinear starts. The list's distances and energies, per Mn, are from rougher runs with fewer k-points, on the structure relaxed from parallel spins. With the two compared states relaxed and with the full k-points, the best other state of short period whose large spins aren't parallel lies 18.7 meV per Mn higher. An order that turns over less often, as with two layers up and two down, lies closer to parallel spins, at +14.7 meV per Mn with the full k-points, but isn't counted as the best other state. The list leaves out further states, from +65 up."]}}